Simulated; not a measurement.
{"formula": "IrCuZn", "space_group": "P3m1", "property": "orbital make-up of the electronic states", "method": {"name": "r²SCAN, with Löwdin's projections of the states", "program": "our DFT code", "known_error": "In our tests on 61 crystals, our DFT code and VASP agreed within 0.05 eV on a centre and 1 point on a share nine times in ten, but another choice of orbitals often changes a share by 10 to 60% of itself, and typically moves a centre by 0.1 eV, or by 0.3 for an early metal's d and 0.7 for a metal's p."}, "notes": ["Our DFT code projects the states on free atoms' orbitals, made orthogonal by Löwdin's method, and our own script averages over energy, so counts and shares are approximate.", "A shell's centre is the mean energy of the middle 80% of its filled states, over all its element's atoms, and its marks are the means around their 10% and 90% points. Its count includes its share of the bonds, so a formally empty shell has one too.", "In our tests against measurement (in arXiv:1505.05245 and arXiv:2007.11150), r²SCAN put the d states of Zn and Cd 1.6 to 3.2 eV too high.", "Energies are from the Fermi level, and states are counted down to −12 eV, or −17 for Zn 3d. A shell may have gaps between its marks, so its centre is a mean and needn't be a level. Weight in a distant band can pull a mark far out, and the centre too.", "Densities of states are of both spins, and are converged to about 5%, except beside narrow peaks and in dips. Those at the Fermi level are averaged over about 0.1 eV, so beside a steep edge they take in its tail.", "The rest of the states lies in shells that aren't named, such as most elements' outer s, or in no orbital, as between the atoms. Most metals' empty p shells aren't projected on, so their neighbours' counts and shares take in part of that weight.", "These states are calculated without spin–orbit coupling, which would split Ir 5d."], "structure": {"cell": {"a": 2.704, "c": 6.258}, "sites": [["Ir", "1a", 0, 0, 0], ["Cu", "1b", "1/3", "2/3", 0.3408], ["Zn", "1c", "2/3", "1/3", 0.662]], "relaxed_in": "r²SCAN", "starting_structure": "a calculated one from the Alexandria database"}, "values": {"filled_shells": {"Ir 5d": {"electrons_per_atom": 8.2, "centre_eV": -3.15, "lower_mark_eV": -6.0, "upper_mark_eV": -0.6}, "Cu 3d": {"electrons_per_atom": 9.8, "centre_eV": -3.07, "lower_mark_eV": -4.5, "upper_mark_eV": -1.8}, "Zn 3d": {"electrons_per_atom": 10.0, "centre_eV": -7.79, "lower_mark_eV": -8.3, "upper_mark_eV": -6.9}}, "states_at_the_fermi_level_per_eV_per_atom": 0.57, "mean_states_per_eV_per_atom_in_ranges_from_the_fermi_level": {"−1.5 to 0 eV": 0.67, "−0.3 to 0 eV": 0.65, "0 to 0.3 eV": 0.44, "0 to 1.5 eV": 0.38}, "shares_at_the_fermi_level_percent": {"Ir 5d": 69, "Cu 3d": 8, "Zn 3d": 1, "the rest": 22}, "states_at_the_fermi_level_per_eV_per_atom_of_its_element": {"Ir 5d": 1.18, "Cu 3d": 0.14, "Zn 3d": 0.014}}, "ground_state": {"method": "r²SCAN", "program": "our DFT code", "energy_above_hull_meV_per_atom": 104, "magnetic_order": "none"}, "notes_on_the_results": {"notes": ["Within 1.5 eV of the Fermi level the density of states, per eV and atom and averaged over about 0.1 eV, is highest (1.01) at the lower end of that range. Within 1.5 eV of the Fermi level it is lowest (0.30) at +0.95 eV."]}, "run_times": {"this_property": ["Our DFT code, r²SCAN single point with density of states (3 atoms, 1,350 k-points, 8,624-point k-mesh for the density of states): 40 s on 4 vCPUs (Intel Xeon)."]}}